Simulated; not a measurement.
{"formula": "GdPd2Si", "space_group": "Pnma", "property": "Bader charges", "method": {"name": "r²SCAN, with Bader's analysis of the density", "program": "our DFT code", "known_error": "In our tests on over 100 crystals, our DFT code's and VASP's mean charges of an element differed by 0.01 e in the median, and by about 0.3 e at most, in perchlorates, where our DFT code's match a calculation with all the electrons."}, "notes": ["A Bader charge is not an oxidation state: in a salt it's usually smaller, and in an alloy it also counts how the atoms share the space.", "Our own script averages the atoms' charges, and gives any maximum of the density on a bond between two like atoms of a non-metal or metalloid to those atoms.", "Electrons between the atoms, as in an electride, count as an atom's unless the density has a maximum there.", "The remaining notes are on the crystal's structure and ground state.", "r²SCAN can choose the wrong magnetic order in a metal."], "caution": "The crystal's structure or ground state is in some doubt; see the notes after the results.", "structure": {"cell": {"a": 7.427, "b": 6.907, "c": 5.554}, "sites": [["Gd", "4c", 0.0312, 0.25, 0.1439], ["Pd", "8d", 0.1752, 0.0519, 0.5939], ["Si", "4c", 0.3766, 0.25, 0.8539]], "relaxed_in": "r²SCAN", "starting_structure": "a calculated one from the Open Quantum Materials Database"}, "values": {"mean_charges_e": {"Gd": 1.62, "Pd": -0.83, "Si": 0.04}, "mean_basin_volumes_Å3": {"Gd": 16.8, "Pd": 19.8, "Si": 14.9}}, "ground_state": {"method": "r²SCAN", "program": "our DFT code", "energy_above_hull_meV_per_atom": 0, "magnetic_order": "ferromagnetic", "kind_of_order_is_decided_in_this_method": false}, "notes_on_the_results": {"notes": ["The remaining notes are on the crystal's structure and ground state.", "The magnetic order is undecided, since the lowest states are too close to rank with confidence."]}, "run_times": {"this_property": ["Our DFT code, r²SCAN single point with Bader charges (16 atoms, 360 k-points, spin-polarised): 2.2 min on 16 vCPUs (AMD EPYC)."]}}